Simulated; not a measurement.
{"formula": "Rb3Sb2Br9", "space_group": "P-3m1", "property": "surface energy and band edges", "of": {"face": "(1 0 -1 0)", "termination": "half a plane of RbBr, with 2 Br at 1.11 Å beneath it as cut"}, "method": {"name": "r²SCAN+rVV10 on a slab, with HSE06 for the band edges that are marked so", "program": "dft", "known_error": "In our tests on ten faces, ionisation energies were on average 0.4 eV off in HSE06 and 0.8 in r²SCAN, and up to 1.1 and 1.7 too low (MgO), and seven faces' affinities 0.3 and 0.4 eV off on average, and up to 0.9 and 1.2; the surface energy is untested."}, "notes": ["The cut leaves half of one plane on each side, and a face that ends in a whole plane can have very different values.", "The cut breaks 13.5 Rb–Br (3.87 to 3.96 Å) and 1.3 Sb–Br (2.90 Å) bonds per nm², for the two new faces together.", "The slab is bare and stoichiometric. A learned potential (PET-OMat) chose its cut and starting positions, from which r²SCAN+rVV10 relaxed it, with its middle held. A reconstruction may have been missed.", "The remaining notes are on the crystal's structure and ground state.", "A real form can lie above another if it is made at high pressure or temperature. DFT can also misrank two forms, as r²SCAN puts rutile above anatase, and hcp Co above bcc.", "The gap of a halide in r²SCAN+rVV10 is typically 25 to 35% too narrow, by our tests.", "With spin–orbit coupling a gap in r²SCAN+rVV10 is usually too narrow, so it needn't be nearer the real one than the gap without."], "caution": "Some of these results are doubtful; see the notes after them.", "values": {"surface_energy_J_per_m2": null, "ionisation_energy_eV": 5.44, "electron_affinity_eV": 3.48, "ionisation_energy_hse06_eV": 5.66, "electron_affinity_hse06_eV": 3.33, "gap_at_face_eV": 1.97, "tensile_surface_stress_averaged_over_directions_N_per_m": 0.0, "outer_atoms_move_out_from_slab_middle_A": {"Rb": -0.5, "Br": 0.0}}, "structure": {"cell": {"a": 7.736, "c": 9.597}, "sites": [["Rb", "1a", 0, 0, 0], ["Rb", "2d", "1/3", "2/3", 0.3329], ["Sb", "2d", "1/3", "2/3", 0.8072], ["Br", "3e", 0.5, 0, 0], ["Br", "6i", 0.1658, 0.8342, 0.6582]], "relaxed_in": "r²SCAN+rVV10", "starting_structure": "a calculated one from the Materials Project", "slab": {"atoms": 84, "thickness_A": 20.1, "surface_cell": {"a": 7.74, "b": 19.19, "gamma": 90.0}}}, "ground_state": {"method": "r²SCAN+rVV10", "program": "dft", "energy_above_hull_meV_per_atom": 14, "magnetic_order": "none"}, "notes_on_the_results": {"notes": ["Relaxed in a learned potential, the crystal would itself distort in this face's cell. That may have lowered the surface energy by up to 0.04 J/m², so it isn't given as a value. The slab's free planes may have distorted too, so its other values are less sure.", "The values leave out spin–orbit coupling, which takes the crystal's gap from 1.97 to 1.86 eV, and can move both band edges.", "Another cut of this face, which the learned potential puts about as low or lower, wasn't calculated to the end or failed a check.", "The remaining notes are on the crystal's structure and ground state.", "The crystal lies 14 meV per atom above another structure of this formula, one from the Materials Project in space group P2_1/c."]}, "run_times": {"this_property": ["The learned potential PET-OMat, first guess at the structure, which DFT may not use (14 atoms): 9 s on 4 vCPUs (AMD EPYC).", "The learned potential PET-OMat, screening and relaxations of candidate slabs, 4 runs (at most 128 atoms): from 2.1 min (1 face) to 8.4 min (13 faces) on 16 vCPUs (Intel Xeon), summing to 16 min.", "r²SCAN+rVV10 single point, 12 runs: from 12 s (28 atoms, 9 k-points, cell with vacuum) to 92 s (70 atoms, 6 k-points, cell with vacuum) on 16 vCPUs, summing to 7.3 min.", "r²SCAN+rVV10 single point, 5 runs: from 23 s (14 atoms, 45 k-points) to 60 s (28 atoms, 4 k-points, cell with vacuum) on 4 vCPUs (Intel Xeon), summing to 3.2 min.", "r²SCAN+rVV10 relaxation in a fixed cell, 8 runs (cell with vacuum): from 26 s (42 atoms, 9 k-points, 6 steps) to 2.2 min (84 atoms, 3 k-points, 7 steps) on 16 vCPUs, summing to 9.5 min.", "r²SCAN+rVV10 single point with band energies, 4 runs (cell with vacuum): from 76 s (42 atoms, 9 k-points, bands at 15 k-points) to 4.1 min (84 atoms, 6 k-points, bands at 10 k-points) on 16 vCPUs (Intel Xeon), summing to 9.5 min.", "r²SCAN+rVV10 single point with band energies (14 atoms, 18 k-points, bands at 1 k-point): 18 s on 4 vCPUs (Intel Xeon).", "HSE06 single point with band energies (14 atoms, 18 k-points, bands at 1 k-point): 9 s on 16 vCPUs (AMD EPYC).", "HSE06 single point, 4 runs (cell with vacuum): from 39 s (28 atoms, 2 k-points) to 2.6 min (56 atoms, 2 k-points) on 16 vCPUs (Intel Xeon), summing to 6.5 min.", "Together these used 13 vCPU-hours.", "These runs were for 4 cuts of its faces together."]}}